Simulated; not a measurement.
{"formula": "BaCuAl6", "space_group": "P4/mmm", "property": "optical response and colour of a metal", "method": {"name": "r²SCAN", "program": "dft", "known_error": "In our tests on 21 metals, its reflectance near 633 nm missed the measured one by 4 percentage points in the median, but by 19 to 28 in copper, TiN and AuAl₂, and in an earlier test by 38 in VN."}, "notes": ["The spectrum is that of independent particles, without local fields or spin–orbit coupling. The free electrons' damping isn't calculated, but taken as 0.1 eV. The transitions between bands are smeared by 0.1 eV, and their lifetimes, which would smooth peaks and dips, are left out.", "A reflectance is a flat surface's at normal incidence, and the colour is that of its mirror reflection in daylight. They and ε are means over polarisations. The film is free-standing and has that mean ε, and the sunlight is AM1.5G. The sphere is far smaller than the wavelength, and a value for a range is a mean over photon energy. The dip is the lowest clear local minimum from 390 to 750 nm, and its place is only rough.", "The lowest plasmon is taken as the first energy at which ε₁ rises through zero with an ε₂ under 2, or under 5 if that zero is sharp. The strongest peak of energy loss can lie far higher. Over 8 eV ε₁ often grazes zero, so the plasmon can be many eV wide, and another zero could have counted. Its energy hasn't been tested against measurement."], "values": {"unscreened_plasma_energy_of_free_electrons_eV": 4.52, "least_unscreened_plasma_energy_over_polarisations_eV": 3.14, "polarisation_of_plasmon_and_onset": "across c", "lowest_plasmon_eV": 12.76, "interband_onset_eV": null, "reflectance_percent": {"450 nm": 61, "550 nm": 57, "633 nm": 56, "650 nm": 55}, "permittivity_at_633_nm": {"ε1": 6.6, "ε2": 28}, "dip_in_reflectance": {"wavelength_nm": 740, "reflectance_percent": 50}, "interband_ε2": {"0.5 eV": 48, "0.75 eV": 40, "1 eV": 22, "1.25 eV": 23, "1.5 eV": 23, "2 eV": 28, "3 eV": 24, "5 eV": 3.9}, "colour_CIELAB": {"L*": 81, "a*": 0, "b*": -4, "C*": 4}, "sunlight_absorbed_by_an_opaque_piece_percent": 40, "daylight_through_a_10_nm_film_percent": 15, "width_of_hyperbolic_range_eV": 0.0, "absorption_of_a_small_sphere_in_water_um2_per_um3": {"400 to 700 nm": 9.2, "700 to 1350 nm": 5.4}, "mean_interband_ε2_from_800_to_2500_nm": 29}, "structure": {"cell": {"a": 4.412, "c": 8.372}, "sites": [["Ba", "1a", 0, 0, 0], ["Cu", "1b", 0, 0, 0.5], ["Al", "2h", 0.5, 0.5, 0.1587], ["Al", "4i", 0, 0.5, 0.3399]], "relaxed_in": "r²SCAN", "starting_structure": "a calculated one from the Alexandria database"}, "ground_state": {"method": "r²SCAN", "program": "dft", "energy_above_hull_meV_per_atom": 32, "magnetic_order": "none"}, "notes_on_the_results": {"notes": ["The free electrons' plasma energy is 4.52 eV (5.1 across c and 3.1 along c). The plasmon is given for light polarised across c, where the crystal conducts best. That polarisation's ε₁ first rises through zero at 1.49 eV, but with an ε₂ of 20 that is too damped to count as a plasmon. The lowest zero that is sharp, or has little loss, is the plasmon at 12.76 eV.", "Up to 8 eV, the mean ε₂ of the transitions between bands has a local peak of 28 at 2.1 eV. For light polarised across c, the ε₂ of the transitions between bands is already over 1 at 0.3 eV, the lowest energy that is looked at, so no onset is given. A clear window, in which it stays under 1 just above the plasmon, is looked for only where the plasmon lies under 5 eV.", "At 633 nm, depending on the polarisation, it reflects 57% across c and 53% along c, a contrast of 4 points.", "The absorption of a small sphere of it in water has no strong, clear peak between 0.5 and 5 eV, but rises to 90 μm² per μm³ by 5 eV. The sphere's plasmon needs ε₁ near −3.5 and a small ε₂.", "From 0.87 eV to 1.49 eV, ε₁ is negative for one polarisation and positive for another, and that is the widest of several such stretches. But to count as hyperbolic it has to be larger in size than ε₂ in both, and no such range is 0.05 eV wide. Within that stretch it comes nearest at 1.06 eV, where ε is −15 + 25i across c and 11 + 18i along c."]}, "run_times": {"this_property": ["r²SCAN single point with independent-particle optics (8 atoms, 384 k-points, 192-point k-mesh for the optics, 77 bands, k·p interpolation between the k-points): 41 s on 4 vCPUs (AMD EPYC)."]}}